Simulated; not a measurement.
{"formula": "La4SnAsS2", "space_group": "P2/m", "property": "optical response and colour of a metal", "method": {"name": "r²SCAN+rVV10", "program": "dft", "known_error": "In our tests on 21 metals, its reflectance near 633 nm missed the measured one by 4 percentage points in the median, but by 19 to 28 in copper, TiN and AuAl₂, and in an earlier test by 38 in VN."}, "notes": ["The spectrum is that of independent particles, without local fields or spin–orbit coupling. The free electrons' damping isn't calculated, but taken as 0.1 eV. The transitions between bands are smeared by 0.1 eV, and their lifetimes, which would smooth peaks and dips, are left out.", "A reflectance is a flat surface's at normal incidence, and the colour is that of its mirror reflection in daylight. They and ε are means over polarisations. The film is free-standing and has that mean ε, and the sunlight is AM1.5G. The sphere is far smaller than the wavelength, and a value for a range is a mean over photon energy.", "r²SCAN+rVV10 misplaces the f levels of La, so the transitions from or to them are unreliable.", "The lowest plasmon is taken as the first energy at which ε₁ rises through zero with an ε₂ under 2, or under 5 if that zero is sharp. The strongest peak of energy loss can lie far higher. Over 8 eV ε₁ often grazes zero, so the plasmon can be many eV wide, and another zero could have counted. Its energy hasn't been tested against measurement."], "structure": {"cell": {"a": 7.461, "b": 4.356, "c": 7.559, "beta": 109.79}, "sites": [["La", "2m", 0.2547, 0, 0.7456], ["La", "2n", 0.2612, 0.5, 0.2602], ["Sn", "1a", 0, 0, 0], ["As", "1f", 0, 0.5, 0.5], ["S", "1e", 0.5, 0.5, 0], ["S", "1g", 0.5, 0, 0.5]], "relaxed_in": "r²SCAN+rVV10", "starting_structure": "a calculated one from the Alexandria database"}, "values": {"unscreened_plasma_energy_of_free_electrons_eV": 3.02, "least_unscreened_plasma_energy_over_polarisations_eV": 2.95, "polarisation_of_plasmon_and_onset": "none, as they are those of the mean ε", "lowest_plasmon_eV": 11.64, "interband_onset_eV": null, "reflectance_percent": {"450 nm": 32, "550 nm": 29, "633 nm": 31, "650 nm": 31}, "permittivity_at_633_nm": {"ε1": 5.3, "ε2": 7.5}, "interband_ε2": {"0.5 eV": 6.8, "0.75 eV": 6.2, "1 eV": 8.7, "1.25 eV": 9.3, "1.5 eV": 8.9, "2 eV": 7.5, "3 eV": 7.7, "5 eV": 6.6}, "colour_CIELAB": {"L*": 62, "a*": 2, "b*": -3, "C*": 4}, "sunlight_absorbed_by_an_opaque_piece_percent": 65, "daylight_through_a_10_nm_film_percent": 49, "width_of_hyperbolic_range_eV": 0.0, "absorption_of_a_small_sphere_in_water_um2_per_um3": {"400 to 700 nm": 15, "700 to 1350 nm": 8.9}, "mean_interband_ε2_from_800_to_2500_nm": 8.0}, "ground_state": {"method": "r²SCAN+rVV10", "program": "dft", "energy_above_hull_meV_per_atom": 55, "magnetic_order": "none"}, "notes_on_the_results": {"notes": ["The free electrons' plasma energy is 3.02 eV (3.1 at 16° from a, 3.0 at 36° from c and 2.9 along b). The mean ε₁ first rises through zero at 0.78 eV, but with an ε₂ of 8.5 that is too damped to count as a plasmon. The lowest zero that is sharp, or has little loss, is the plasmon at 11.64 eV.", "Up to 8 eV, the mean ε₂ of the transitions between bands has local peaks of 9.5 at 1.3 eV, 8.2 at 2.7 eV and 7.7 at 4.3 eV. It is already over 1 at 0.3 eV, the lowest energy that is looked at, so no onset is given. A clear window, in which it stays under 1 just above the plasmon, is looked for only where the plasmon lies under 5 eV.", "At 633 nm, depending on the polarisation, the reflectance runs from 30 to 32%, a contrast of 3 points by the unrounded values.", "Between 0.5 and 5 eV, a small sphere of it in water absorbs with its most prominent peak at 0.72 eV, where its cross-section for each volume is 9.2 μm² per μm³ and ε is −3.2 + 6.5i for the polarisation that absorbs most. By 5 eV that cross-section has risen further, to 42. The sphere's plasmon needs ε₁ near −3.5 and a small ε₂.", "From 6.50 eV to 7.13 eV, ε₁ is negative for one polarisation and positive for another, and that is the widest of several such stretches. But to count as hyperbolic it has to be larger in size than ε₂ in both, and no such range is 0.05 eV wide. Within that stretch it comes nearest at 6.74 eV, where ε is −0.73 + 7.2i along b and 0.70 + 6.9i nearly perpendicular to the bc plane."]}, "run_times": {"this_property": ["r²SCAN+rVV10 single point with independent-particle optics (8 atoms, 250 k-points, 155 bands, k·p interpolation between the k-points): 74 s on 16 vCPUs (AMD EPYC)."]}}